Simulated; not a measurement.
{"formula": "Sr2Ir2In3Sn", "space_group": "Cm", "property": "relaxed structure and formation energy", "method": {"name": "r²SCAN", "program": "dft", "known_error": "On alloys and other crystals with few anions or none in our tests, it missed measured formation enthalpies by 0.05 eV per atom and volumes by 1.5% on average. Its competing phases and elements may have used one too. Put on one zero, their energies agreed within 0.13 meV per atom in nine of ten, but about one magnetic run in fifty ended in another state."}, "notes": ["A learned potential took the relaxation's first steps, and DFT finished it. No distortion of lower symmetry was looked for, except any that an order of spins or orbitals brings, so the crystal may be unstable against one.", "The values with spin–orbit coupling rest on a further run, with no atom moved. All the others leave it out.", "The hull is built from a list of measured and predicted phases of these elements, in the same method. Most of those were relaxed by a learned potential and then loosely by DFT, which in a few left the potential's cell as it was.", "In our tests the cohesive energies of 22 transition metals missed by 0.4 eV per atom on average, and a compound carries its elements' errors in proportion.", "The states at the Fermi level are averaged over about 0.1 eV.", "A label such as Sr1 counts that element's sites, in the structure's order.", "The formation energy is relative to fcc Sr (ferromagnetic in r²SCAN, unlike the real metal; the moments lower that metal by about 8 meV per Sr atom), fcc Ir, tetragonal In and grey Sn.", "Our list of phases has no other structure of this formula, so none was compared.", "r²SCAN puts grey tin, the reference for Sn, about 0.1 eV per atom too far below white tin, the metal (against the real difference in Mehl et al., arXiv:2010.07168). So a metal's formation energy can be about 0.1 eV too high for each Sn atom, as our fit to measured intermetallics also finds, with a wide scatter. That changes its energy above the hull only where elemental Sn is a competing phase."], "values": {"formation_energy_eV_per_atom": -0.552, "energy_above_hull_meV_per_atom": 0, "cohesive_energy_eV_per_atom": 4.09, "band_gap_eV": 0.0, "states_at_fermi_level_per_eV_per_atom": 0.44, "unenhanced_sommerfeld_coefficient_mJ_per_K2_per_mol_of_atoms": 1.05, "density_g_per_cm3": 8.73, "volume_Å3_per_atom": 24.32, "magnetic_order": "none", "formation_energy_with_spin_orbit_eV_per_atom": -0.543, "band_gap_with_spin_orbit_eV": 0.0, "states_at_fermi_level_with_spin_orbit_per_eV_per_atom": 0.45, "dimensions_of_bonding": 3, "is_polar": true, "nearest_neighbours_Å": {"Ir–Sn": 2.73, "Ir–In": 2.76, "Sr–Ir": 3.08}, "neighbours": {"Sr1": "3 Ir (1 at 3.08 and 2 at 3.34 Å), 7 In at 3.43 to 3.63 Å and 3 Sn (1 at 3.49 and 2 at 3.65 Å)", "Sr2": "3 Ir (1 at 3.12 and 2 at 3.31 Å), 2 Sn at 3.43 Å and 8 In at 3.45 to 3.65 Å", "Ir1": "2 Sn at 2.73 Å, 4 In (1 at 2.78, 1 at 2.79 and 2 at 2.82 Å) and 3 Sr (1 at 3.08 and 2 at 3.34 Å)", "Ir2": "1 Sn at 2.74 Å, 5 In (2 at 2.76, 1 at 2.77 and 2 at 2.81 Å) and 3 Sr (1 at 3.12 and 2 at 3.31 Å)", "In1": "3 Ir (1 at 2.79 and 2 at 2.81 Å), 3 In (1 at 3.09 and 2 at 3.11 Å) and 5 Sr (2 at 3.43, 1 at 3.52 and 2 at 3.65 Å)", "In2": "3 Ir (2 at 2.76 and 1 at 2.78 Å), 1 In at 3.09 Å, 2 Sn at 3.17 Å and 5 Sr (2 at 3.44, 1 at 3.53 and 2 at 3.59 Å)", "In3": "3 Ir (1 at 2.77 and 2 at 2.82 Å), 1 Sn at 3.10 Å, 2 In at 3.11 Å and 5 Sr (2 at 3.45, 1 at 3.53 and 2 at 3.63 Å)", "Sn": "3 Ir (2 at 2.73 and 1 at 2.74 Å), 3 In (1 at 3.10 and 2 at 3.17 Å) and 5 Sr (2 at 3.43, 1 at 3.49 and 2 at 3.65 Å) [1 more In at 3.60 Å]"}, "lowest_mixture_of_other_formulas": [{"formula": "SrIrIn2", "space_group": "Cmcm", "share_of_atoms": 0.667, "formation_energy_eV_per_atom": -0.525, "structure_is_from": "the Materials Project"}, {"formula": "Sr2Ir2InSn3", "space_group": "Cm", "share_of_atoms": 0.333, "formation_energy_eV_per_atom": -0.592, "structure_is_from": "OQMD"}], "energy_above_that_mixture_meV_per_atom": -4}, "structure": {"cell": {"a": 11.176, "b": 4.417, "c": 7.883, "beta": 90.48}, "sites": [["Sr", "2a", 0, 0, 0], ["Sr", "2a", 0.1194, 0, 0.5013], ["Ir", "2a", 0.2758, 0, 0.9915], ["Ir", "2a", 0.8404, 0, 0.5041], ["In", "2a", 0.3999, 0, 0.3008], ["In", "2a", 0.4061, 0, 0.6927], ["In", "2a", 0.7177, 0, 0.197], ["Sn", "2a", 0.7188, 0, 0.8039]], "relaxed_in": "r²SCAN", "before_relaxation": {"source": "a calculated one from the Open Quantum Materials Database", "space_group": "Cm", "cell": {"a": 11.069, "b": 4.44, "c": 7.97, "beta": 90.34}, "sites": [["Sr", "2a", 0, 0, 0], ["Sr", "2a", 0.1237, 0, 0.5015], ["Ir", "2a", 0.2776, 0, 0.9916], ["Ir", "2a", 0.843, 0, 0.5037], ["In", "2a", 0.4062, 0, 0.2995], ["In", "2a", 0.4126, 0, 0.6938], ["In", "2a", 0.7155, 0, 0.1983], ["Sn", "2a", 0.7171, 0, 0.8029]]}}, "notes_on_the_results": {"notes": ["The relaxed crystal is itself among the listed phases, one from OQMD.", "No lower state came from starting with parallel or opposed spins."]}, "run_times": {"relaxation_and_ground_state": ["The learned potential PET-MAD, first guess at the structure, which DFT may not use (8 atoms): 9 s on 4 vCPUs (Intel Xeon).", "r²SCAN single point, 3 runs (8 atoms): from 21 s (192 k-points, light settings) to 23 s (48 k-points, spin-polarised) on 4 vCPUs (AMD EPYC), summing to 66 s.", "r²SCAN single point, 8 runs: from 13 s (8 atoms, 200 k-points, spin-polarised, light settings) to 30 s (16 atoms, 96 k-points, spin-polarised, light settings) on 16 vCPUs (AMD EPYC), summing to 2.5 min.", "r²SCAN relaxation (8 atoms, 225 k-points, 5 steps): 18 s on 16 vCPUs (AMD EPYC).", "r²SCAN single point with band energies (8 atoms, 240 k-points, bands at 315 k-points): 35 s on 16 vCPUs (AMD EPYC).", "r²SCAN single point with density of states (8 atoms, 108 k-points, 864-point k-mesh for the density of states): 19 s on 16 vCPUs (AMD EPYC).", "r²SCAN+SOC single point with density of states (8 atoms, 108 k-points, 864-point k-mesh for the density of states): 82 s on 16 vCPUs (AMD EPYC).", "Together these used 86 vCPU-minutes."]}}